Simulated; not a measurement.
{"formula": "TiPd", "space_group": "P4/mmm", "property": "electric field gradients and quadrupole couplings", "method": {"name": "r²SCAN", "program": "our DFT code", "known_error": "In our tests on 74 crystals, none a known magnet or with a U, 83 quadrupole couplings lay typically 10% from the measured ones, but small ones can be far off, and in four salts with nearly degenerate d orbitals Fe's Mössbauer splittings were mostly 1.6 to 3 times too large."}, "notes": ["The gradients are for atoms at rest. Vzz is the tensor's principal value of largest size. A coupling is the size of eQVzz/h, for the isotope's tabulated quadrupole moment Q (Stone, IAEA, INDC(NDS)-0833, 2021).", "The gradient at Pd is what is left of large parts that cancel. In our repeats of gradients over 0.3 × 10²¹ V/m² that passed our other checks, our DFT code's and VASP's sizes differed by over a quarter at 3 of 36 sites of Pd and 12 of 55 of Pt.", "The gradients are those of the magnetic state, whose order, uneven filling of the orbitals or slight distortion can give a site a gradient or an asymmetry that the structure's symmetry forbids. Where it makes a site's atoms differ, the largest is given. An NQR line leaves out the hyperfine field of that order, which would split it.", "The remaining notes are on the crystal's structure and ground state.", "r²SCAN can give a metal moments that are too large, or that the real one lacks, and can choose the wrong order."], "caution": "Some of these results are doubtful; see the notes after them.", "values": {"sites": {"Ti": {"Vzz_1e21_V_per_m2": 0.37, "asymmetry": 0.0, "Vzz_axis": "along c", "isotope": "49Ti", "quadrupole_coupling_size_MHz": 2.21, "highest_NQR_line_MHz": 0.474}, "Pd": {"Vzz_1e21_V_per_m2": -0.06, "asymmetry": 0.0, "isotope": "105Pd", "quadrupole_coupling_size_MHz": 0.955, "highest_NQR_line_MHz": 0.287}}}, "structure": {"cell": {"a": 2.832, "c": 3.85}, "sites": [["Ti", "1a", 0, 0, 0], ["Pd", "1d", 0.5, 0.5, 0.5]], "relaxed_in": "r²SCAN", "starting_structure": "a calculated one from the Alexandria database"}, "ground_state": {"method": "r²SCAN", "program": "our DFT code", "energy_above_hull_meV_per_atom": 9, "magnetic_order": "antiferromagnetic"}, "notes_on_the_results": {"notes": ["At Pd, a coarser mesh of k-points may change the gradient by up to a quarter, or by 0.04 × 10²¹ V/m² where it is small.", "The remaining notes are on the crystal's structure and ground state.", "Another structure of this formula, one built by analogy in space group P31m, lies 9 meV per atom below the crystal."]}, "run_times": {"this_property": ["Our DFT code, r²SCAN single point with electric field gradients, 2 runs (4 atoms, spin-polarised): 28 s (6,174 k-points) and 39 s (15,680 k-points) on 16 vCPUs (Intel Xeon)."]}}